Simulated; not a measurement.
{"formula": "Hf3Co8Au", "space_group": "P3m1", "property": "electric field gradients and quadrupole couplings", "method": {"name": "r²SCAN", "program": "dft", "known_error": "These runs use the DFT code's usual PAW data, as the ground state did."}, "notes": ["The gradients are for atoms at rest. Vzz is the tensor's principal value of largest size. A coupling is the size of eQVzz/h, for the isotope's tabulated quadrupole moment Q (Stone, IAEA, INDC(NDS)-0833, 2021). A site's number counts its element's sites in the structure's order.", "Spin–orbit coupling is left out, which can move the gradients at and beside Hf and Au. In our tests it moved some heavy elements' by next to nothing, and Bi's in Bi₂Se₃ by over half.", "The gradients are those of the magnetic state, whose order, uneven filling of the orbitals or slight distortion can give a site a gradient or an asymmetry that the structure's symmetry forbids. Where it makes a site's atoms differ, the largest is given. An NQR line leaves out the hyperfine field of that order, which would split it.", "The remaining notes are on the crystal's structure and ground state.", "r²SCAN puts the magnetic metals Cr, Fe and Co too low in energy beside many of their compounds, so one that has been made can seem unstable, most of all where that element is among its competing phases.", "r²SCAN can give a metal moments that are too large, or that the real one lacks, and can choose the wrong order."], "caution": "Some of these results are doubtful; see the notes after them.", "structure": {"cell": {"a": 4.836, "c": 7.964}, "sites": [["Hf", "1a", 0, 0, 0], ["Hf", "1a", 0, 0, 0.3835], ["Hf", "1b", "1/3", "2/3", 0.5323], ["Co", "1c", "2/3", "1/3", 0.4474], ["Co", "1c", "2/3", "1/3", 0.9548], ["Co", "3d", 0.4971, 0.5029, 0.2025], ["Co", "3d", 0.8319, 0.1681, 0.6976], ["Au", "1b", "1/3", "2/3", 0.8936]], "relaxed_in": "r²SCAN", "starting_structure": "a calculated one from the Alexandria database"}, "values": {"sites": {"Hf1": {"Vzz_1e21_V_per_m2": null}, "Hf2": {"Vzz_1e21_V_per_m2": -3.76, "asymmetry": 0.0, "isotope": "177Hf", "quadrupole_coupling_size_MHz": 307, "highest_NQR_line_MHz": 65.7}, "Hf3": {"Vzz_1e21_V_per_m2": 0.14, "asymmetry": 0.0, "isotope": "177Hf", "quadrupole_coupling_size_MHz": 11.3, "highest_NQR_line_MHz": 2.42}, "Co1": {"Vzz_1e21_V_per_m2": -5.49, "asymmetry": 0.0, "isotope": "59Co", "quadrupole_coupling_size_MHz": 55.8, "highest_NQR_line_MHz": 12.0}, "Co2": {"Vzz_1e21_V_per_m2": -1.2, "asymmetry": 0.0, "isotope": "59Co", "quadrupole_coupling_size_MHz": 12.2, "highest_NQR_line_MHz": 2.61}, "Co3": {"Vzz_1e21_V_per_m2": -1.71, "asymmetry": 0.84, "isotope": "59Co", "quadrupole_coupling_size_MHz": 17.3, "highest_NQR_line_MHz": 3.43}, "Co4": {"Vzz_1e21_V_per_m2": -5.19, "asymmetry": 0.09, "isotope": "59Co", "quadrupole_coupling_size_MHz": 52.7, "highest_NQR_line_MHz": 11.3}, "Au": {"Vzz_1e21_V_per_m2": -0.03}}}, "ground_state": {"method": "r²SCAN", "program": "dft", "energy_above_hull_meV_per_atom": 35, "magnetic_order": "ferromagnetic"}, "notes_on_the_results": {"notes": ["In 10²¹ V/m², Vzz comes out as +0.1 (asymmetry 0.00) at Hf1. That isn't given as a value, since it changes much with the k-points.", "At Au, a coarser mesh of k-points changes the gradient by 68%.", "By Löwdin's projections in the DFT code, Au's d orbitals hold 9.56 electrons, and dxy + dx²−y² − (dxz + dyz)/2 − dz² is 0.00, with z along the axis of Vzz. These counts move charge from anions to cations, so they compare only between sites with like neighbours, and to about 0.03 electron. A positive imbalance makes Vzz more positive, but uneven p orbitals, which aren't counted, often outweigh it.", "The gradient at Au is less sure than the known error says. Those of linear gold(I) were 11 to 38% too small, and those of square-planar gold(III) up to 1.9 mm/s off, most of all where the measured one is near zero.", "At Hf2, Hf3, Co1, Co2, Co3 and Co4, a coarser mesh of k-points may change the gradient by up to a quarter, or by 0.04 × 10²¹ V/m² where it is small.", "At Au the asymmetry comes out as 0.00, with Vzz along c (towards a neighbouring Hf), and 197Au's coupling and highest NQR line as 0.382 and 0.191 MHz. Only Vzz is given as a value, and it shows only that the gradient is near zero, since in a metal so small a one may be mostly the k-mesh's noise.", "Where the asymmetry is near 1, Vzz's sign and axis say little."]}, "run_times": {"this_property": ["r²SCAN single point with electric field gradients (12 atoms, 1,352 k-points, spin-polarised): 2.3 min on 16 vCPUs (Intel Xeon).", "r²SCAN single point with electric field gradients on a coarser k-mesh as a check (12 atoms, 700 k-points, spin-polarised): 8.6 min on 4 vCPUs (Intel Xeon).", "r²SCAN single point (12 atoms, 800 k-points, spin-polarised): 2.2 min on 16 vCPUs (AMD EPYC).", "Together these used 1.8 vCPU-hours."]}}